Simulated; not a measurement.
{"formula": "Ca3Pd5Ga2", "space_group": "P4/mbm", "property": "electric field gradients and quadrupole couplings", "method": {"name": "r²SCAN", "program": "our DFT code", "known_error": "In our tests on 74 crystals, 83 quadrupole couplings of various elements lay typically 10% from the measured ones, and within 25% four times in five, though small ones can be far off."}, "notes": ["The gradients are for atoms at rest. Vzz is the tensor's principal value of largest size. A coupling is the size of eQVzz/h, for the isotope's tabulated quadrupole moment Q (Stone, IAEA, INDC(NDS)-0833, 2021). A site's number counts its element's sites in the structure's order."], "caution": "Some of these results are doubtful; see the notes after them.", "structure": {"cell": {"a": 10.073, "c": 3.792}, "sites": [["Ca", "2a", 0, 0, 0], ["Ca", "4g", 0.175, 0.675, 0], ["Pd", "2c", 0, 0.5, 0.5], ["Pd", "8j", 0.0706, 0.2209, 0.5], ["Ga", "4g", 0.3789, 0.8789, 0]], "relaxed_in": "r²SCAN", "starting_structure": "a calculated one from the Alexandria database"}, "values": {"sites": {"Ca1": {"Vzz_1e21_V_per_m2": -0.95, "asymmetry": 0.0, "isotope": "43Ca", "quadrupole_coupling_size_MHz": 0.937, "highest_NQR_line_MHz": 0.201}, "Ca2": {"Vzz_1e21_V_per_m2": -1.09, "asymmetry": 0.46, "isotope": "43Ca", "quadrupole_coupling_size_MHz": 1.08, "highest_NQR_line_MHz": 0.226}, "Pd1": {"Vzz_1e21_V_per_m2": -6.55, "asymmetry": 0.36, "isotope": "105Pd", "quadrupole_coupling_size_MHz": 104, "highest_NQR_line_MHz": 30.6}, "Pd2": {"Vzz_1e21_V_per_m2": -1.52, "asymmetry": 0.05, "isotope": "105Pd", "quadrupole_coupling_size_MHz": 24.3, "highest_NQR_line_MHz": 7.29}, "Ga": {"Vzz_1e21_V_per_m2": -3.64, "asymmetry": 0.6, "Vzz_axis": "along c", "isotope": "69Ga", "quadrupole_coupling_size_MHz": 15.1, "highest_NQR_line_MHz": 7.97}}}, "ground_state": {"method": "r²SCAN", "program": "our DFT code", "energy_above_hull_meV_per_atom": 92, "magnetic_order": "none"}, "notes_on_the_results": {"notes": ["By Löwdin's projections, Ga's p orbital along the axis of Vzz holds 0.78 electrons, and the two across it 0.81 each on average. These counts move charge from anions to cations, so they compare only between sites with like neighbours, and to about 0.03 electron. In our tests an imbalance of under 0.2 electron followed the gradient poorly.", "The gradient at Pd1 and Pd2 is what is left of large parts that cancel. In our repeats of gradients over 0.3 × 10²¹ V/m² that passed our other checks, our DFT code's and VASP's sizes differed by over a quarter at 3 of 36 sites of Pd and 12 of 55 of Pt.", "At Ca1, Ca2, Pd1 and Pd2, a coarser mesh of k-points may change the gradient by up to a quarter, or by 0.04 × 10²¹ V/m² where it is small."]}, "run_times": {"this_property": ["Our DFT code, r²SCAN single point with electric field gradients, 2 runs (20 atoms): 21 s (224 k-points) and 32 s (500 k-points) on 16 vCPUs (Intel Xeon).", "Our DFT code, r²SCAN single point (20 atoms, 224 k-points): 26 s on 16 vCPUs (Intel Xeon).", "Together these used 21 vCPU-minutes."]}}